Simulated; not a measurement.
{"formula": "Cs2HBO2", "space_group": "Cmc2_1", "property": "effective masses", "method": {"name": "r²SCAN without spin–orbit coupling or phonons, as the bare bands' conductivity masses, averaged over each edge's carriers at 300 K", "program": "The DFT code and BoltzTraP2 26.3.1", "known_error": "We have no test on bands as narrow as its holes', whose masses depend strongly on the functional, and whose real carriers often hop as small polarons, while in our tests the electrons' masses of 12 semiconductors were 8% off HSE06's."}, "notes": ["A carrier's mass is the harmonic mean over directions.", "The distance to the next band is the least at one k-point, among the states within 0.1 eV of the edge.", "Values are capped at 50 mₑ. A heavier mass is only rough, and the interpolation's noise can make it far too light.", "Coordinates of k are in the reciprocal axes of the conventional cell.", "The remaining notes are on the crystal's structure and ground state.", "The gap in r²SCAN is typically 20 to 30% too narrow, by our tests."], "structure": {"cell": {"a": 12.284, "b": 6.324, "c": 6.243}, "sites": [["Cs", "8b", 0.1513, 0.2487, 0], ["H", "4a", 0, 0.4215, 0.3312], ["B", "4a", 0, 0.274, 0.4728], ["O", "8b", 0.1004, 0.2113, 0.5307]], "relaxed_in": "r²SCAN", "starting_structure": "a calculated one from the Alexandria database"}, "values": {"electron_mass_mₑ": 1.5, "electron_masses_by_direction_mₑ": {"along b": 1.1, "along c": 1.6, "along a": 2.3}, "electron_density_of_states_mass_mₑ": 2.8, "effective_density_of_conduction_states_at_300_K_per_cm3": 1.2e+20, "conduction_bottom_at": "near k = (1, 0.13, 0)", "distance_to_the_next_conduction_band_eV": 0.2, "hole_mass_mₑ": 14, "hole_masses_by_direction_mₑ": {"along b": 9.7, "along c": 10, "along a": "over 50"}, "hole_density_of_states_mass_mₑ": 13, "effective_density_of_valence_states_at_300_K_per_cm3": 1.2e+21, "valence_top_at": "zone-boundary point k = (0.5, 0.5, 0)", "distance_to_the_next_valence_band_eV": 0.0}, "ground_state": {"method": "r²SCAN", "program": "dft", "energy_above_hull_meV_per_atom": 42, "magnetic_order": "none"}, "notes_on_the_results": {"notes": ["Holes, whose edge lies at the zone-boundary point k = (0.5, 0.5, 0): 9.65 mₑ along b, 10.5 along c and 88 along a, with a harmonic mean of 14.3. Their density-of-states mass, with all bands and valleys, is 13.4 mₑ. At the edge's own wavevector, the next band lies 0.10 eV lower. Among the states within 0.1 eV of the edge, that vertical distance falls to zero."]}, "run_times": {"this_property": ["r²SCAN single point with band energies, 2 runs (12 atoms, 36 k-points): 10 s (bands at 2 k-points) and 22 s (bands at 51 k-points) on 4 vCPUs (Intel Xeon).", "r²SCAN single point with band energies, 4 runs (12 atoms, 36 k-points): from 10 s (bands at 229 k-points) to 24 s (bands at 320 k-points) on 16 vCPUs (Intel Xeon), summing to 63 s.", "BoltzTraP2, band interpolation and Boltzmann transport (12 atoms, 6 bands, 487 irreducible k-points): 5 s on 4 vCPUs (AMD EPYC).", "Together these used 19 vCPU-minutes."]}}